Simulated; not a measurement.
{"series": "Crystals in I4/mmm with 2 Hf and 1 X in the primitive cell: Hall coefficients", "what_changes": "the element X, and at times its site or the structure's type", "about": "These values are gathered from the members' own records, and the series may have further members that aren't given here. A pair of members is compared in the methods that have both. The methods disagree on it if two put it in opposite orders, each by more than any stated margin, and it's otherwise too close to tell if one is within that margin. Signs are counted likewise. A percentage is null where the mean size is within the margin. Agreement between methods doesn't show that they're right.", "quantities": [{"quantity": "the mean weak-field Hall coefficient at 295 K, for equal mean free paths, in 1e-10 m³/C", "methods_and_checks": ["Plane-wave PAW DFT, on perfect crystals at zero pressure, some of which may really be disordered, or stable only at another pressure or temperature. The main method is r²SCAN. Every method takes the main one's 0 K lattice. The transport is semiclassical, and the scattering isn't calculated: all states are assumed to have equal paths. The mean is a third of the Hall tensor's trace, and is negative for electrons. Our Hall coefficients missed their lab check, which was fixed beforehand for equal paths. In 15 nonmagnetic compounds at room temperature, two of them silicides and none an aluminide, the main method's differed from the measured ones by a median 59%, with one sign wrong, and 5 of 14 elements' signs were wrong too. For equal times the compounds' differed by 57%, with no sign wrong. With the phonons' own scattering they differed by 39%, with no sign wrong, in the 14 that gave a value. Most of the measurements are of films or were read off figures, and three doubtful ones were left out. Other studies of three of our worst misses, which we looked for only afterwards, differ from those used by up to tenfold and lie nearer to ours, so these figures may overstate our errors up to twofold."], "members": [{"member": "Hf2Cu (I4/mmm)", "note": "For a field along at least one axis, the Hall coefficient's sign depends on the scattering. In r²SCAN its bands' parts of the mean Hall coefficient for equal paths nearly cancel, so unequal scattering could change even its sign.", "r²SCAN": 0.086, "PBEsol": -3.98, "LAK": 4.34, "HSE06": 2.44, "r²SCAN with spin–orbit coupling": -0.009}, {"member": "Hf2Zn (I4/mmm)", "note": "In HSE06 the program warned of a possible lower state, with a gap or unpaired spins, though true metals can get that warning too. None was searched for.", "r²SCAN": -2.63, "PBEsol": -3.21, "LAK": -2.1, "HSE06": -2.22, "r²SCAN with spin–orbit coupling": -3.07}, {"member": "Hf2Pd (I4/mmm)", "note": "In HSE06 the program warned of a possible lower state, with a gap or unpaired spins, though true metals can get that warning too. None was searched for.", "r²SCAN": 1.36, "PBEsol": 1.3, "LAK": 1.4, "HSE06": 1.46, "r²SCAN with spin–orbit coupling": 1.29}, {"member": "Hf2Ag (I4/mmm)", "r²SCAN": 4.64, "PBEsol": 3.59, "LAK": 4.9, "HSE06": 4.82, "r²SCAN with spin–orbit coupling": 5.04}, {"member": "Hf2Cd (I4/mmm)", "note": "In HSE06 the program warned of a possible lower state, with a gap or unpaired spins, though true metals can get that warning too. None was searched for. For a field along at least one axis, the Hall coefficient's sign depends on the scattering.", "r²SCAN": 5.01, "PBEsol": 4.56, "LAK": 5.92, "HSE06": 6.15, "r²SCAN with spin–orbit coupling": 5.13}, {"member": "Hf2Au (I4/mmm)", "r²SCAN": 5.86, "PBEsol": 5.09, "LAK": 6.46, "HSE06": 6.31, "r²SCAN with spin–orbit coupling": 6.06}, {"member": "Hf2Hg (I4/mmm)", "note": "In HSE06 the program warned of a possible lower state, with a gap or unpaired spins, though true metals can get that warning too. None was searched for. Its lattice has imaginary harmonic phonons at 295 K in r²SCAN, of up to 0.79i meV. Whether the real crystal keeps this structure wasn't calculated. The mean Hall coefficient's sign depends on the scattering: r²SCAN's for equal paths is the opposite of that for equal times, and so may be wrong.", "r²SCAN": 0.662, "PBEsol": 0.227, "LAK": 0.589, "HSE06": 0.349, "r²SCAN with spin–orbit coupling": 0.898}], "agreement": {"margin": 0.05, "all methods": {"on_each_member's_sign": {"agree": 6, "disagree": 1}, "on_each_pair's_order": {"agree": 18, "disagree": 3}}, "PBEsol against r²SCAN": {"on_each_member's_sign": {"agree": 6, "disagree": 1}, "on_each_pair's_order": {"agree": 20, "disagree": 1}, "mean_difference": -1.06, "mean_absolute_difference_as_percent_of_the_mean_size": 36.6, "mean_absolute_difference_in_changes_between_members_as_percent_of_their_mean_size": 34.5}, "LAK against r²SCAN": {"on_each_member's_sign": {"agree": 7, "disagree": 0}, "on_each_pair's_order": {"agree": 19, "disagree": 2}, "mean_difference": 0.932, "mean_absolute_difference_as_percent_of_the_mean_size": 32.9, "mean_absolute_difference_in_changes_between_members_as_percent_of_their_mean_size": 38.3}, "HSE06 against r²SCAN": {"on_each_member's_sign": {"agree": 7, "disagree": 0}, "on_each_pair's_order": {"agree": 19, "disagree": 2}, "mean_difference": 0.617, "mean_absolute_difference_as_percent_of_the_mean_size": 24.4, "mean_absolute_difference_in_changes_between_members_as_percent_of_their_mean_size": 26.3}, "r²SCAN with spin–orbit coupling against r²SCAN": {"on_each_member's_sign": {"agree": 6, "disagree": 0, "too_close_to_tell": 1}, "on_each_pair's_order": {"agree": 21, "disagree": 0}, "mean_difference": 0.0501, "mean_absolute_difference_as_percent_of_the_mean_size": 7.7, "mean_absolute_difference_in_changes_between_members_as_percent_of_their_mean_size": 8.8}}}, {"quantity": "the mean weak-field Hall coefficient at 295 K, for equal relaxation times, in 1e-10 m³/C", "methods_and_checks": ["Plane-wave PAW DFT, on perfect crystals at zero pressure, some of which may really be disordered, or stable only at another pressure or temperature. The main method is r²SCAN. Every method takes the main one's 0 K lattice. The transport is semiclassical, and the scattering isn't calculated: all states are assumed to have equal times. The mean is a third of the Hall tensor's trace, and is negative for electrons. Our Hall coefficients missed their lab check, which was fixed beforehand for equal paths. In 15 nonmagnetic compounds at room temperature, two of them silicides and none an aluminide, the main method's differed from the measured ones by a median 59%, with one sign wrong, and 5 of 14 elements' signs were wrong too. For equal times the compounds' differed by 57%, with no sign wrong. With the phonons' own scattering they differed by 39%, with no sign wrong, in the 14 that gave a value. Most of the measurements are of films or were read off figures, and three doubtful ones were left out. Other studies of three of our worst misses, which we looked for only afterwards, differ from those used by up to tenfold and lie nearer to ours, so these figures may overstate our errors up to twofold."], "members": [{"member": "Hf2Cu (I4/mmm)", "note": "For a field along at least one axis, the Hall coefficient's sign depends on the scattering. In r²SCAN its bands' parts of the mean Hall coefficient for equal paths nearly cancel, so unequal scattering could change even its sign.", "r²SCAN": 4.14, "PBEsol": 0.207, "LAK": 6.09, "HSE06": 6.16, "r²SCAN with spin–orbit coupling": 1.74}, {"member": "Hf2Zn (I4/mmm)", "note": "In HSE06 the program warned of a possible lower state, with a gap or unpaired spins, though true metals can get that warning too. None was searched for.", "r²SCAN": -2.85, "PBEsol": -3.53, "LAK": -2.68, "HSE06": -2.57, "r²SCAN with spin–orbit coupling": -3.14}, {"member": "Hf2Pd (I4/mmm)", "note": "In HSE06 the program warned of a possible lower state, with a gap or unpaired spins, though true metals can get that warning too. None was searched for.", "r²SCAN": 0.87, "PBEsol": 0.732, "LAK": 1.04, "HSE06": 0.981, "r²SCAN with spin–orbit coupling": 0.591}, {"member": "Hf2Ag (I4/mmm)", "r²SCAN": 5.92, "PBEsol": 5.86, "LAK": 5.9, "HSE06": 5.77, "r²SCAN with spin–orbit coupling": 5.25}, {"member": "Hf2Cd (I4/mmm)", "note": "In HSE06 the program warned of a possible lower state, with a gap or unpaired spins, though true metals can get that warning too. None was searched for. For a field along at least one axis, the Hall coefficient's sign depends on the scattering.", "r²SCAN": 9.65, "PBEsol": 8.75, "LAK": 13.6, "HSE06": 14.9, "r²SCAN with spin–orbit coupling": 9.32}, {"member": "Hf2Au (I4/mmm)", "r²SCAN": 6.32, "PBEsol": 6.23, "LAK": 6.33, "HSE06": 6.35, "r²SCAN with spin–orbit coupling": 6.36}, {"member": "Hf2Hg (I4/mmm)", "note": "In HSE06 the program warned of a possible lower state, with a gap or unpaired spins, though true metals can get that warning too. None was searched for. Its lattice has imaginary harmonic phonons at 295 K in r²SCAN, of up to 0.79i meV. Whether the real crystal keeps this structure wasn't calculated. The mean Hall coefficient's sign depends on the scattering: r²SCAN's for equal paths is the opposite of that for equal times, and so may be wrong.", "r²SCAN": -0.398, "PBEsol": -0.412, "LAK": -0.767, "HSE06": -1.13, "r²SCAN with spin–orbit coupling": -0.793}], "agreement": {"margin": 0.05, "all methods": {"on_each_member's_sign": {"agree": 7, "disagree": 0}, "on_each_pair's_order": {"agree": 19, "disagree": 2}}, "PBEsol against r²SCAN": {"on_each_member's_sign": {"agree": 7, "disagree": 0}, "on_each_pair's_order": {"agree": 20, "disagree": 1}, "mean_difference": -0.831, "mean_absolute_difference_as_percent_of_the_mean_size": 19.3, "mean_absolute_difference_in_changes_between_members_as_percent_of_their_mean_size": 25.1}, "LAK against r²SCAN": {"on_each_member's_sign": {"agree": 7, "disagree": 0}, "on_each_pair's_order": {"agree": 20, "disagree": 1}, "mean_difference": 0.837, "mean_absolute_difference_as_percent_of_the_mean_size": 22.0, "mean_absolute_difference_in_changes_between_members_as_percent_of_their_mean_size": 30.5}, "HSE06 against r²SCAN": {"on_each_member's_sign": {"agree": 7, "disagree": 0}, "on_each_pair's_order": {"agree": 20, "disagree": 1}, "mean_difference": 0.973, "mean_absolute_difference_as_percent_of_the_mean_size": 28.4, "mean_absolute_difference_in_changes_between_members_as_percent_of_their_mean_size": 40.3}, "r²SCAN with spin–orbit coupling against r²SCAN": {"on_each_member's_sign": {"agree": 7, "disagree": 0}, "on_each_pair's_order": {"agree": 21, "disagree": 0}, "mean_difference": -0.618, "mean_absolute_difference_as_percent_of_the_mean_size": 14.6, "mean_absolute_difference_in_changes_between_members_as_percent_of_their_mean_size": 14.7}}}, {"quantity": "the mean weak-field Hall coefficient at 295 K, for the phonons' own scattering, in 1e-10 m³/C", "methods_and_checks": ["Plane-wave PAW DFT, on perfect crystals at zero pressure, some of which may really be disordered, or stable only at another pressure or temperature. The main method is r²SCAN. The linearised Boltzmann equation was solved at 295 K, at each functional's own 0 K lattice and without spin–orbit coupling, with harmonic phonons and their couplings from density-functional perturbation theory. It leaves out thermal expansion, anharmonicity, defects and all other scattering. The mean is a third of the Hall tensor's trace, and is negative for electrons. Our Hall coefficients missed their lab check, which was fixed beforehand for equal paths. In 15 nonmagnetic compounds at room temperature, two of them silicides and none an aluminide, the main method's differed from the measured ones by a median 59%, with one sign wrong, and 5 of 14 elements' signs were wrong too. For equal times the compounds' differed by 57%, with no sign wrong. With the phonons' own scattering they differed by 39%, with no sign wrong, in the 14 that gave a value. Most of the measurements are of films or were read off figures, and three doubtful ones were left out. Other studies of three of our worst misses, which we looked for only afterwards, differ from those used by up to tenfold and lie nearer to ours, so these figures may overstate our errors up to twofold."], "members": [{"member": "Hf2Cu (I4/mmm)", "r²SCAN": 7.41, "PBEsol": 1.63, "RPBE": 5.48}, {"member": "Hf2Zn (I4/mmm)", "note": "In HSE06 the program warned of a possible lower state, with a gap or unpaired spins, though true metals can get that warning too. None was searched for.", "r²SCAN": -3.01, "PBEsol": -3.59, "RPBE": -2.98}, {"member": "Hf2Pd (I4/mmm)", "note": "In HSE06 the program warned of a possible lower state, with a gap or unpaired spins, though true metals can get that warning too. None was searched for.", "r²SCAN": 1.0, "PBEsol": 1.03, "RPBE": 0.885}, {"member": "Hf2Ag (I4/mmm)", "r²SCAN": 7.61, "PBEsol": 6.87, "RPBE": 7.47}, {"member": "Hf2Cd (I4/mmm)", "note": "In HSE06 the program warned of a possible lower state, with a gap or unpaired spins, though true metals can get that warning too. None was searched for.", "r²SCAN": 13.2, "PBEsol": 11.1, "RPBE": 15.4}, {"member": "Hf2Au (I4/mmm)", "r²SCAN": 11.4, "PBEsol": 9.58, "RPBE": 12.1}, {"member": "Hf2Hg (I4/mmm)", "note": "In HSE06 the program warned of a possible lower state, with a gap or unpaired spins, though true metals can get that warning too. None was searched for. Its lattice has imaginary harmonic phonons at 295 K in r²SCAN, of up to 0.79i meV. Whether the real crystal keeps this structure wasn't calculated. There's no value in r²SCAN.", "PBEsol": 0.655, "RPBE": 0.93}], "agreement": {"margin": 0.05, "all methods": {"on_each_member's_sign": {"agree": 7, "disagree": 0}, "on_each_pair's_order": {"agree": 20, "disagree": 0, "too_close_to_tell": 1}}, "RPBE against PBEsol": {"on_each_member's_sign": {"agree": 7, "disagree": 0}, "on_each_pair's_order": {"agree": 20, "disagree": 0, "too_close_to_tell": 1}, "mean_difference": 1.72, "mean_absolute_difference_as_percent_of_the_mean_size": 35.7, "mean_absolute_difference_in_changes_between_members_as_percent_of_their_mean_size": 33.1}, "r²SCAN against PBEsol": {"on_each_member's_sign": {"agree": 6, "disagree": 0}, "on_each_pair's_order": {"agree": 15, "disagree": 0}, "mean_difference": 1.83, "mean_absolute_difference_as_percent_of_the_mean_size": 32.7, "mean_absolute_difference_in_changes_between_members_as_percent_of_their_mean_size": 33.2}}}, {"quantity": "the transverse magnetoresistance at 295 K, in 10 T and for a path of 10 nm, in %", "methods_and_checks": ["Plane-wave PAW DFT, on perfect crystals at zero pressure, some of which may really be disordered, or stable only at another pressure or temperature. The main method is r²SCAN. Every method takes the main one's 0 K lattice. The transport is semiclassical, and the scattering isn't calculated: all states are assumed to have equal paths. It's a mean over three axes at right angles, and has no lab check."], "members": [{"member": "Hf2Cu (I4/mmm)", "r²SCAN": 2.1, "PBEsol": 2.1, "LAK": 1.4, "HSE06": 1.7, "r²SCAN with spin–orbit coupling": 1.3}, {"member": "Hf2Zn (I4/mmm)", "note": "In HSE06 the program warned of a possible lower state, with a gap or unpaired spins, though true metals can get that warning too. None was searched for.", "r²SCAN": 0.62, "PBEsol": 0.79, "LAK": 0.72, "HSE06": 0.69, "r²SCAN with spin–orbit coupling": 0.68}, {"member": "Hf2Pd (I4/mmm)", "note": "In HSE06 the program warned of a possible lower state, with a gap or unpaired spins, though true metals can get that warning too. None was searched for.", "r²SCAN": 0.56, "PBEsol": 0.6, "LAK": 0.59, "HSE06": 0.54, "r²SCAN with spin–orbit coupling": 0.5}, {"member": "Hf2Ag (I4/mmm)", "r²SCAN": 0.48, "PBEsol": 0.58, "LAK": 0.41, "HSE06": 0.41, "r²SCAN with spin–orbit coupling": 0.53}, {"member": "Hf2Cd (I4/mmm)", "note": "In HSE06 the program warned of a possible lower state, with a gap or unpaired spins, though true metals can get that warning too. None was searched for.", "r²SCAN": 1.5, "PBEsol": 1.4, "LAK": 1.9, "HSE06": 2.0, "r²SCAN with spin–orbit coupling": 1.5}, {"member": "Hf2Au (I4/mmm)", "r²SCAN": 0.64, "PBEsol": 0.69, "LAK": 0.76, "HSE06": 0.7, "r²SCAN with spin–orbit coupling": 0.68}, {"member": "Hf2Hg (I4/mmm)", "note": "In HSE06 the program warned of a possible lower state, with a gap or unpaired spins, though true metals can get that warning too. None was searched for. Its lattice has imaginary harmonic phonons at 295 K in r²SCAN, of up to 0.79i meV. Whether the real crystal keeps this structure wasn't calculated.", "r²SCAN": 0.79, "PBEsol": 0.68, "LAK": 0.86, "HSE06": 0.85, "r²SCAN with spin–orbit coupling": 0.64}], "agreement": {"margin": 0.01, "all methods": {"on_each_member's_sign": {"agree": 7, "disagree": 0}, "on_each_pair's_order": {"agree": 16, "disagree": 5}}, "PBEsol against r²SCAN": {"on_each_member's_sign": {"agree": 7, "disagree": 0}, "on_each_pair's_order": {"agree": 18, "disagree": 2, "too_close_to_tell": 1}, "mean_difference": 0.0214, "mean_absolute_difference_as_percent_of_the_mean_size": 8.5, "mean_absolute_difference_in_changes_between_members_as_percent_of_their_mean_size": 18.7}, "LAK against r²SCAN": {"on_each_member's_sign": {"agree": 7, "disagree": 0}, "on_each_pair's_order": {"agree": 20, "disagree": 1}, "mean_difference": -0.00714, "mean_absolute_difference_as_percent_of_the_mean_size": 22.3, "mean_absolute_difference_in_changes_between_members_as_percent_of_their_mean_size": 54.3}, "HSE06 against r²SCAN": {"on_each_member's_sign": {"agree": 7, "disagree": 0}, "on_each_pair's_order": {"agree": 19, "disagree": 1, "too_close_to_tell": 1}, "mean_difference": 0.0286, "mean_absolute_difference_as_percent_of_the_mean_size": 17.6, "mean_absolute_difference_in_changes_between_members_as_percent_of_their_mean_size": 44.3}, "r²SCAN with spin–orbit coupling against r²SCAN": {"on_each_member's_sign": {"agree": 7, "disagree": 0}, "on_each_pair's_order": {"agree": 16, "disagree": 4, "too_close_to_tell": 1}, "mean_difference": -0.123, "mean_absolute_difference_as_percent_of_the_mean_size": 17.3, "mean_absolute_difference_in_changes_between_members_as_percent_of_their_mean_size": 44.6}}}]}